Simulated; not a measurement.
{"formula": "Ba2Ag3In6", "space_group": "P-62m", "property": "orbital make-up of the electronic states", "method": {"name": "r²SCAN, with Löwdin's projections of the states", "program": "our DFT code", "known_error": "In our tests on 61 crystals, our DFT code and VASP agreed within 0.05 eV on a centre and 1 point on a share nine times in ten, but another choice of orbitals often changes a share by 10 to 60% of itself, and typically moves a centre by 0.1 eV, or by 0.3 for an early metal's d and 0.7 for a metal's p."}, "notes": ["Our DFT code projects the states on free atoms' orbitals, made orthogonal by Löwdin's method, and our own script averages over energy, so counts and shares are approximate.", "A shell's centre is the mean energy of the middle 80% of its filled states, over all its element's atoms, and its marks are the means around their 10% and 90% points. Its count includes its share of the bonds, so a formally empty shell has one too.", "Energies are from the Fermi level, and states are counted down to −12 eV, or −17 for Ba 5p, In 5s and In 5p. A shell may have gaps between its marks, so its centre is a mean and needn't be a level. Weight in a distant band can pull a mark far out, and the centre too.", "Densities of states are of both spins, and are converged to about 5%, except beside narrow peaks and in dips. Those at the Fermi level are averaged over about 0.1 eV, so beside a steep edge they take in its tail.", "The rest of the states lies in shells that aren't named, such as most elements' outer s, or in no orbital, as between the atoms. Most metals' empty p shells aren't projected on, so their neighbours' counts and shares take in part of that weight.", "The empty d shell of Ba is projected on for the shares, and not for the counts.", "The d shell of Ba is wide enough to take in part of the neighbours' states, so its weight at the Fermi level can be too high.", "These states are calculated without spin–orbit coupling, which would split Ba 5p and In 5p."], "values": {"filled_shells": {"Ba 5p": {"electrons_per_atom": 6.0, "centre_eV": -13.87, "lower_mark_eV": -14.0, "upper_mark_eV": -13.7}, "Ag 4d": {"electrons_per_atom": 9.8, "centre_eV": -5.04, "lower_mark_eV": -5.6, "upper_mark_eV": -4.4}, "In 5s": {"electrons_per_atom": 1.3, "centre_eV": -5.22, "lower_mark_eV": -8.0, "upper_mark_eV": -1.7}, "In 5p": {"electrons_per_atom": 2.3, "centre_eV": -2.47, "lower_mark_eV": -6.8, "upper_mark_eV": -0.3}}, "states_at_the_fermi_level_per_eV_per_atom": 0.4, "mean_states_per_eV_per_atom_in_ranges_from_the_fermi_level": {"−1.5 to 0 eV": 0.5, "−0.3 to 0 eV": 0.55, "0 to 0.3 eV": 0.39, "0 to 1.5 eV": 0.36}, "shares_at_the_fermi_level_percent": {"In 5p": 62, "Ba 5d": 20, "In 5s": 7, "Ag 4d": 3, "the rest": 9}, "states_at_the_fermi_level_per_eV_per_atom_of_its_element": {"Ba 5d": 0.43, "Ag 4d": 0.044, "In 5s": 0.052, "In 5p": 0.46}}, "structure": {"cell": {"a": 8.724, "c": 4.643}, "sites": [["Ba", "2c", "1/3", "2/3", 0], ["Ag", "3g", 0.3686, 0, 0.5], ["In", "3f", 0.1955, 0, 0], ["In", "3g", 0.6952, 0, 0.5]], "relaxed_in": "r²SCAN", "starting_structure": "a calculated one from the Alexandria database"}, "ground_state": {"method": "r²SCAN", "program": "our DFT code", "energy_above_hull_meV_per_atom": 60, "magnetic_order": "none"}, "notes_on_the_results": {"notes": ["Within 1.5 eV of the Fermi level the density of states, per eV and atom and averaged over about 0.1 eV, is highest (0.64) at −0.25 eV. It stays above half of that from −1.83 to +0.93 eV, which reaches beyond those 1.5 eV. Within 1.5 eV of the Fermi level it is lowest (0.24) at +1.15 eV."]}, "run_times": {"this_property": ["Our DFT code, r²SCAN single point with density of states, 2 runs (11 atoms, 200 k-points, 1,134-point k-mesh for the density of states): 40 to 45 s each on 16 vCPUs (AMD EPYC).", "Of these, the runs added for the analysis of the shells (methods run: r²SCAN) used 11 vCPU-minutes.", "Of these, the runs added for the analysis of the Fermi level (methods run: r²SCAN) used 12 vCPU-minutes.", "A calculation may also rest on runs that weren't added for it."]}}